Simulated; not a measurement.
{"formula": "La4AsP3", "space_group": "Cmmm", "property": "surface energy and work function", "of": {"face": "(0 1 0)", "terminations": ["La2AsP, with La2P2 at 3.04 Å beneath it as cut", "La2P2, with La2AsP at 3.04 Å beneath it as cut"]}, "method": {"name": "r²SCAN+rVV10 on a slab", "program": "dft", "known_error": "In our r²SCAN tests, work functions were 0.2 eV too low on average and up to 0.7 (37 faces of 16 crystals), and five elements' mean surface energies within 21% of measurement; compounds' are untested."}, "notes": ["The surface stress is rough: in our test on one face of a metal, it went from 0.8 to 1.9 N/m with the mesh and the thickness.", "The cut breaks 8.1 La–P (3.02 to 3.04 Å) and 2.7 La–As (3.06 Å) bonds per nm², for the two new faces together.", "The slab's two sides differ, so its energy and stress are their means, and any pair of numbers is in the order of the terminations.", "The slab is bare and stoichiometric. A learned potential (PET-OMat) chose its cut and starting positions, from which r²SCAN+rVV10 relaxed it, with its middle held. A reconstruction may have been missed, and no other thickness was tried."], "caution": "The crystal's structure or ground state is in some doubt; see the notes after the results.", "values": {"mean_surface_energy_J_per_m2": 0.8, "work_function_eV": [3.91, 3.77], "mean_tensile_surface_stress_averaged_over_directions_N_per_m": 1.1, "outer_atoms_move_out_from_slab_middle_A": [{"La": -0.09, "P": -0.06, "As": 0.0}, {"La": -0.07, "P": -0.06}]}, "structure": {"cell": {"a": 8.602, "b": 12.162, "c": 4.3}, "sites": [["La", "4g", 0.2466, 0, 0], ["La", "4j", 0, 0.2483, 0.5], ["As", "2c", 0.5, 0, 0.5], ["P", "2d", 0, 0, 0.5], ["P", "4e", 0.25, 0.25, 0]], "relaxed_in": "r²SCAN+rVV10", "starting_structure": "a calculated one from the Alexandria database", "slab": {"atoms": 24, "thickness_A": 18.2, "surface_cell": {"a": 4.3, "b": 8.6, "gamma": 90.0}}}, "ground_state": {"method": "r²SCAN+rVV10", "program": "dft", "energy_above_hull_meV_per_atom": 3, "magnetic_order": "none"}, "notes_on_the_results": {"notes": ["The remaining notes are on the crystal's structure and ground state.", "The ground state's bands, in r²SCAN+rVV10, touch or overlap only slightly, and that functional can close a real gap."]}, "run_times": {"this_property": ["The learned potential PET-OMat, first guess at the structure, which DFT may not use (8 atoms): 6 s on 4 vCPUs (AMD EPYC).", "The learned potential PET-OMat, screening and relaxations of candidate slabs, 3 runs (at most 112 atoms): from 22 s (1 face) to 3.1 min (13 faces) on 16 vCPUs (AMD EPYC), summing to 4.5 min.", "r²SCAN+rVV10 relaxation in a fixed cell, 3 runs (cell with vacuum, 4 steps): from 32 s to 48 s (both of those: 32 atoms, 25 k-points) on 16 vCPUs (AMD EPYC), summing to 1.9 min.", "r²SCAN+rVV10 single point, 6 runs: from 14 s (8 atoms, 1,001 k-points) to 58 s (32 atoms, 56 k-points, cell with vacuum) on 16 vCPUs (AMD EPYC), summing to 3.7 min.", "r²SCAN+rVV10 single point with band energies (32 atoms, 56 k-points, bands at 16 k-points, cell with vacuum): 71 s on 16 vCPUs (AMD EPYC).", "Together these used 3.0 vCPU-hours.", "These runs were for 3 cuts of its faces together."]}}